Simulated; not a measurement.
{"formula": "K2TlSmI6", "space_group": "R3", "property": "relaxed structure and formation energy", "method": {"name": "r²SCAN+rVV10", "program": "our DFT code"}, "notes": ["A learned potential took the relaxation's first steps, and DFT finished it. No distortion of lower symmetry was looked for, except any that an order of spins or orbitals brings, so the crystal may be unstable against one.", "The values with spin–orbit coupling rest on a further run, with no atom moved. All the others leave it out. In our tests on six compounds, our DFT code and VASP differed by 0.01 eV per atom on average in the coupling's effect on the formation energy.", "The hull is built from a list of measured and predicted phases of these elements, in the same method. Most of those were relaxed by a learned potential and then loosely by DFT, which in a few left the potential's cell as it was.", "A label such as K1 counts that element's sites, in the structure's order.", "The formation energy is relative to bcc K, hcp Tl, rhombohedral Sm and solid I₂.", "Our list of phases has no other structure of this formula, so none was compared.", "Sm is calculated as trivalent, with its 4f electrons held in the core, so their moment and levels are left out. Its PAW file is pslibrary's, regenerated with an added f projector that was set by agreement with VASP.", "Holding 4f in the core leaves false steps in formation energy from one lanthanide to the next. The energy above the hull mostly cancels these steps. A frozen 4f shell overstates the lanthanides' contraction. In our r²SCAN tests against measured cells, insulators' volumes were typically 2% too large with Pr or Nd and 1 to 2% too small with Dy to Tm, against 0.5% too large with Y, La or Lu. Sm's empty 4f level may really lie below the conduction band, and narrow the gap.", "The gap in r²SCAN+rVV10 is usually too narrow, unless a real 4f level lies inside it.", "With spin–orbit coupling a gap in r²SCAN+rVV10 is usually too narrow, so it needn't be nearer the real one than the gap without.", "Its values with spin–orbit coupling are our DFT code's without it, plus the changes that VASP finds in r²SCAN, since our DFT code can't add it with our PAW files that hold 4f electrons in the core."], "structure": {"cell": {"a": 8.593, "c": 21.727}, "sites": [["K", "3a", 0, 0, 0], ["K", "3a", 0, 0, 0.4843], ["Tl", "3a", 0, 0, 0.2004], ["Sm", "3a", 0, 0, 0.691], ["I", "9b", 0.0157, 0.392, 0.4357], ["I", "9b", 0.0543, 0.6799, 0.271]], "relaxed_in": "r²SCAN+rVV10", "before_relaxation": {"source": "a calculated one from the Alexandria database", "space_group": "R3", "cell": {"a": 8.698, "c": 22.682}, "sites": [["K", "3a", 0, 0, 0], ["K", "3a", 0, 0, 0.4895], ["Tl", "3a", 0, 0, 0.2002], ["Sm", "3a", 0, 0, 0.6921], ["I", "9b", 0.0167, 0.3926, 0.4338], ["I", "9b", 0.0603, 0.6875, 0.2746]]}}, "values": {"formation_energy_eV_per_atom": -1.445, "energy_above_hull_meV_per_atom": 53, "band_gap_eV": 3.26, "gap_is_direct": false, "least_direct_gap_eV": 3.37, "density_g_per_cm3": 4.28, "volume_Å3_per_atom": 46.31, "magnetic_order_without_4f_moments": "none", "formation_energy_with_spin_orbit_eV_per_atom": -1.416, "band_gap_with_spin_orbit_eV": 3.01, "least_direct_gap_with_spin_orbit_eV": 3.09, "dimensions_of_bonding": 3, "is_polar": true, "nearest_neighbours_Å": {"Sm–I": 3.07, "Tl–I": 3.38, "K–I": 3.45}, "neighbours": {"K1": "6 I (3 at 3.45 and 3 at 3.56 Å) [KI₆ octahedron, angles 75 to 106°]", "K2": "6 I (3 at 3.47 and 3 at 3.58 Å) [KI₆ octahedron, angles 73 to 111°]", "Tl": "6 I (3 at 3.38 and 3 at 3.50 Å) [TlI₆ octahedron, angles 85 to 101°]", "Sm": "6 I (3 at 3.07 and 3 at 3.10 Å) [SmI₆ octahedron, angles 87 to 93°]", "I1": "1 Sm at 3.07 Å, 2 K at 3.47 and 3.56 Å and 1 Tl at 3.50 Å", "I2": "1 Sm at 3.10 Å, 1 Tl at 3.38 Å and 2 K at 3.45 and 3.58 Å"}, "lowest_mixture_of_other_formulas": [{"formula": "K2SmI5", "space_group": "Pnma", "share_of_atoms": 0.8, "formation_energy_eV_per_atom": -1.692, "structure_is_by_analogy": true}, {"formula": "TlI", "space_group": "Cmcm", "share_of_atoms": 0.2, "formation_energy_eV_per_atom": -0.724, "structure_is_from": "the Materials Project"}], "energy_above_that_mixture_meV_per_atom": 53}, "notes_on_the_results": {"notes": ["Through its 6 I, Tl shares corners with 6 Sm. Through its 6 I, Sm shares corners with 6 Tl. That count leaves out K.", "No moments survive from a start with parallel spins.", "The band gap is indirect, from a point near k = (0, 0, 0.8) to the zone-boundary point k = (0.5, 0, 0.5). The least direct gap lies at the zone-boundary point k = (0.5, 0, 0.5). Here k is in the reciprocal axes of the conventional cell.", "In VASP's r²SCAN, the gap with spin–orbit coupling is 3.04 eV, against 3.28 eV without it. Its band edges weren't searched for again with spin–orbit coupling, so its gap with that may be too wide."], "on_the_method": {"known_error": "On compounds with a large volume per atom in our tests, it missed measured formation enthalpies by 0.06 eV per atom and volumes by 1.7% on average. Its competing phases and elements may have used any of our builds. Put on one zero, their energies agreed within 0.13 meV per atom in nine of ten, but about one magnetic run in fifty ended in another state."}}, "run_times": {"relaxation_and_ground_state": ["The learned potential PET-OMat, first guess at the structure, which DFT may not use (10 atoms): 8 s on 4 vCPUs (AMD EPYC).", "Our DFT code, r²SCAN+rVV10 single point (10 atoms, 25 k-points, spin-polarised): 31 s on 4 vCPUs (Intel Xeon).", "Our DFT code, r²SCAN+rVV10 relaxation, 2 runs (10 atoms): 11 s (98 k-points, 2 steps) and 12 s (25 k-points, 7 steps) on 16 vCPUs (Intel Xeon).", "Our DFT code, r²SCAN+rVV10 single point with band energies, 2 runs (10 atoms, 3×3×3 k-mesh): 8 s (bands at 37 k-points) and 22 s (bands at 44 k-points) on 16 vCPUs.", "Our DFT code, r²SCAN+rVV10 single point with band energies (10 atoms, 3×3×3 k-mesh, bands at 15 k-points): 28 s on 4 vCPUs (Intel Xeon)."]}}